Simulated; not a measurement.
{"formula": "Cs(NH3)NH2", "space_group": "Pnma", "property": "Seebeck coefficient against doping and temperature", "of": {"carriers": "electrons"}, "method": {"name": "Boltzmann equation at a constant relaxation time, on r²SCAN's bands with spin–orbit coupling", "program": "The DFT code and BoltzTraP2 26.3.1", "known_error": "In our only tests with gaps over 1 eV in r²SCAN, on three oxides and TiCoSb, whose gaps reach 2.2 eV, it fell short of all 14 measured coefficients, typically by a third. Our checks add no k-points between the lines that a note describes, so a value can occasionally be off by several times what they show, above all where many bands cross near an edge, as in a supercell."}, "notes": ["Each mass is that of one parabolic band with as many electrons and the same conductivity or Seebeck coefficient.", "The values without an axis are for grains of all orientations side by side.", "While one sign of carrier conducts, the coefficient depends on how the relaxation time changes with energy, and not on its length. The second set of values has scattering in proportion to the density of states, which in doped crystals missed measurements by more, nearly always falling short, and sometimes had the wrong sign.", "The highest power factor is sought among the dopings of 10¹⁷ to 10²¹ per cm³ that give the coefficient the carriers' own sign, and leave the Fermi level within 0.5 eV of the gap.", "Doping only moves the Fermi level in the static crystal's bands, which is crude at 10²¹ per cm³. Phonon drag and polarons are left out, and whether the crystal can be so doped or so heated isn't calculated.", "The remaining notes are on the crystal's structure and ground state.", "The gap in r²SCAN is typically 20 to 30% too narrow, by our tests."], "caution": "The crystal's structure or ground state is in some doubt; see the notes after the results.", "structure": {"cell": {"a": 7.167, "b": 5.336, "c": 9.915}, "sites": [["Cs", "4c", 0.2205, 0.25, 0.071], ["N", "4c", 0.1426, 0.25, 0.376], ["N", "4c", 0.4945, 0.25, 0.7398], ["H", "4c", 0.1252, 0.25, 0.4784], ["H", "4c", 0.1362, 0.25, 0.756], ["H", "4c", 0.2849, 0.25, 0.3667], ["H", "8d", 0.0488, 0.5933, 0.2928]], "relaxed_in": "r²SCAN", "starting_structure": "a calculated one from the Materials Project"}, "values": {"net_doping_per_cm3": [1e+18, 1e+19, 1e+20, 1e+21], "seebeck_coefficient_microvolt_per_K": {"300 K": [-382, -193, -58, null], "600 K": [-472, -277, -109, null], "900 K": [-525, -329, -149, null]}, "seebeck_coefficient_with_scattering_by_density_of_states_microvolt_per_K": {"300 K": [-337, -153, -36, null], "600 K": [-424, -231, -73, null], "900 K": [-475, -280, -106, null]}, "seebeck_coefficient_by_axis_microvolt_per_K": {"a": {"300 K": [-382, -193, -59, null], "600 K": [-473, -278, -110, null], "900 K": [-527, -331, -151, null]}, "b": {"300 K": [-381, -192, -58, null], "600 K": [-471, -276, -108, null], "900 K": [-524, -328, -148, null]}, "c": {"300 K": [-381, null, -58, null], "600 K": [-471, -277, -108, null], "900 K": [-525, -328, -148, null]}}, "conductivity_over_relaxation_time_1e18_per_ohm_m_s": {"300 K": [0.066, 0.66, 6.2, null], "600 K": [0.064, 0.64, 6.1, null], "900 K": [0.062, 0.62, 6.0, null]}, "conductivity_over_relaxation_time_by_axis_1e18_per_ohm_m_s": {"a": {"300 K": [0.067, 0.66, 6.4, null], "600 K": [0.065, 0.65, 6.3, null], "900 K": [0.064, 0.63, 6.2, null]}, "b": {"300 K": [0.072, 0.71, 6.7, null], "600 K": [0.069, 0.69, 6.5, null], "900 K": [0.067, 0.66, 6.4, null]}, "c": {"300 K": [0.06, null, 5.7, null], "600 K": [0.059, 0.58, 5.6, null], "900 K": [0.057, 0.56, 5.4, null]}}, "fermi_level_above_the_conduction_band_bottom_eV": {"300 K": [-0.05, 0.02, 0.18, null], "600 K": [-0.15, -0.03, 0.17, null], "900 K": [-0.28, -0.09, 0.14, null]}, "conductivity_mass_in_electron_masses": {"300 K": [0.43, 0.43, 0.45, null], "600 K": [0.44, 0.44, 0.46, null], "900 K": [0.45, 0.45, 0.47, null]}, "seebeck_mass_in_electron_masses": {"300 K": [0.42, 0.42, 0.43, null], "600 K": [0.42, 0.42, 0.43, null], "900 K": [0.43, 0.43, 0.43, null]}, "highest_power_factor_over_relaxation_time_1e10_W_per_m_K2_s": {"300 K": 2.7, "600 K": 7.4, "900 K": 13}, "doping_at_that_power_factor_per_cm3": {"300 K": 2e+19, "600 K": 7e+19, "900 K": 1e+20}, "seebeck_coefficient_at_that_power_factor_microvolt_per_K": {"300 K": -133, "600 K": -135, "900 K": -136}, "gap_of_these_bands_eV": 3.14}, "ground_state": {"method": "r²SCAN", "program": "dft", "energy_above_hull_meV_per_atom": 0, "magnetic_order": "none"}, "notes_on_the_results": {"notes": ["The bands have a gap of 3.14 eV, against a gap of 3.14 eV without spin–orbit coupling.", "Within 0.3 eV of their bottom, the conduction bands have minima at Γ (one valley).", "The sums count the calculated bands' states within 1.2 eV of the band edges, with BoltzTraP2's limit on the Fermi function's argument (fd._FD_XMAX) set to 60. For the second set, our script finds the mean squared velocity at each energy in bins of 0.005 meV, on up to eight randomly shifted k-meshes.", "BoltzTraP2 interpolated the bands from 289 k-points that symmetry leaves distinct, and misses further points near the edges by about 1 meV. The crystal's lattice planes lie up to 9.9 Å apart, so each k-point near a band edge was put on a line of 12 across the zone, at right angles to those planes. As a check, the sums were repeated with lines of half as many, and with a Fourier series that is smoother from one line to the next, each time with other random shifts. That changes the given tables of Seebeck coefficients and conductivities by 5% or less, with a coefficient's size taken as at least 86 μV/K and at most 500. Any that it changes by over 5%, or doesn't give, is null, as is an axis's coefficient wherever its conductivity is. So is any mass or power factor that rests on one, or itself changes by over 10%, or whose best doping isn't settled.", "A Seebeck coefficient is also null where the Fermi level would lie over 0.5 eV beyond the gap, which wasn't calculated.", "The remaining notes are on the crystal's structure and ground state.", "Learned potentials relaxed some other structures of this formula and put them higher, and DFT didn't calculate them, so one may still be lower."]}, "run_times": {"this_property": ["r²SCAN+SOC single point with band energies, 3 runs (32 atoms, 36 k-points): from 16 s (bands at 27 k-points) to 52 s (bands at 84 k-points) on 16 vCPUs, summing to 99 s.", "r²SCAN+SOC single point with band energies (32 atoms, 36 k-points, bands at 188 k-points): 2.2 min on 16 vCPUs (Intel Xeon).", "BoltzTraP2, band interpolation and Boltzmann transport, 3 runs (32 atoms, 6 bands): from 6 s (188 irreducible k-points) to 9 s (289 irreducible k-points) on 4 vCPUs (AMD EPYC), summing to 22 s.", "BoltzTraP2, band interpolation and search for valleys (32 atoms, 6 bands, 107 irreducible k-points): 3 s on 4 vCPUs (AMD EPYC).", "Together these used 63 vCPU-minutes."]}}